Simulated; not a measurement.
{"formula": "C12H18MnO14S2", "space_group": "P-1", "property": "refractive index and optical absorption", "method": {"name": "r²SCAN+U+rVV10 by independent particles, moved to HSE06's gap, without excitons, local fields, phonons or spin–orbit coupling", "program": "dft", "known_error": "We have no test on magnets, and in our tests on 54 other crystals with direct gaps over 1.2 eV, it missed the refractive index measured below the gap by 3% on average."}, "notes": ["In a magnet one shift for all transitions is crude, and those within an ion's own shell, which colour many such crystals, are missing.", "The onsets share the error of HSE06's gap. In our tests on eight chalcogenides of divalent manganese, HSE06 missed the measured gap by 0.3 eV on average, and was about 1 eV too narrow in the one oxide.", "Coordinates of k are in the reciprocal axes of the conventional cell.", "The remaining notes are on the crystal's structure and ground state.", "In our tests on oxides of divalent Mn or Ni, the gap in r²SCAN with a U was mostly too narrow, by up to 1.8 eV.", "r²SCAN+U+rVV10 can choose the wrong magnetic order, or give one to a crystal that really has none."], "caution": "Some of these results are doubtful; see the notes after them.", "structure": {"cell": {"a": 6.432, "b": 8.048, "c": 9.721, "alpha": 65.9, "beta": 86.64, "gamma": 79.98}, "sites": [["Mn", "1a", 0, 0, 0], ["H", "2i", -0.0042, 0.4672, 0.7415], ["H", "2i", 0.0759, 0.0703, 0.2548], ["H", "2i", 0.1243, 0.0321, 0.7074], ["H", "2i", 0.2422, 0.55, 0.9009], ["H", "2i", 0.3315, 0.1746, 0.0144], ["H", "2i", 0.3053, 0.74, 0.1816], ["H", "2i", 0.2906, 0.1583, 0.4319], ["H", "2i", 0.3227, 0.7155, 0.031], ["H", "2i", 0.3595, 0.1476, 0.8612], ["C", "2i", 0.1257, 0.5429, 0.6997], ["C", "2i", 0.2558, 0.5872, 0.7811], ["C", "2i", 0.3997, 0.7119, 0.5418], ["C", "2i", 0.4133, 0.6847, 0.6925], ["C", "2i", 0.4383, 0.2509, 0.2371], ["C", "2i", 0.4715, 0.2027, 0.5912], ["O", "2i", 0.0248, 0.9754, 0.786], ["O", "2i", 0.2216, 0.7262, 0.1072], ["O", "2i", 0.269, 0.1283, 0.9502], ["O", "2i", 0.2837, 0.1731, 0.3159], ["O", "2i", 0.3116, 0.1374, 0.5741], ["O", "2i", 0.4614, 0.2712, 0.1044], ["O", "2i", 0.4774, 0.8012, 0.2855], ["S", "2i", 0.1917, 0.6207, 0.5147]], "relaxed_in": "r²SCAN+U+rVV10 (U = 1.7 eV on Mn)", "starting_structure": "a measured one from the Crystallography Open Database"}, "values": {"refractive_index_at_long_wavelengths": 1.73, "electronic_permittivity": 2.98, "refractive_index_at_589_nm": 1.77, "refractive_index_at_589_nm_by_polarisation": {"at 40° from b": 1.49, "at 33° from a": 1.86, "at 13° from c": 1.92}, "birefringence_at_long_wavelengths": 0.391, "birefringence_at_589_nm": 0.436, "abbe_number": 22, "onset_of_direct_absorption_at_1_per_μm_eV": 4.18, "onset_above_band_gap_eV": 1.16, "onset_of_direct_absorption_at_10_per_μm_eV": 4.45, "direct_absorption_at_589_nm_per_μm": 0, "efficiency_of_an_ideal_solar_cell_0.5_μm_thick_by_direct_absorption_percent": 0.7}, "ground_state": {"method": "r²SCAN+U+rVV10", "program": "dft", "energy_above_hull_meV_per_atom": 106, "magnetic_order": "ferromagnetic", "kind_of_order_is_decided_in_this_method": false}, "notes_on_the_results": {"notes": ["Every transition is moved up by 1.11 eV, which makes the least direct gap 3.06 eV, as in HSE06. The band gap in HSE06 is 3.02 eV, and without a phonon or the flip of a spin nothing is absorbed between the two.", "The transition across r²SCAN+U+rVV10's least direct gap, at the zone-boundary point k = (0.5, 0.5, 0.5), is forbidden or nearly so: its Kane energy 2|p|²/m is under 0.01 eV. The first transition at that point whose mean Kane energy is 1 eV or more lies 1.39 eV higher.", "Direct absorption that is under 1 per μm, but can still matter in a thick piece, begins at the least direct gap of 3.06 eV.", "Some polarisation reaches 1 per μm at 3.82 eV, but from 3.92 to 4.13 eV none does, and only at 4.82 eV do they all. The first polarisation lies at 44° from a and the last at 49° from b, 43° apart. In between, the strongest absorption falls back to 0.58 per μm, at 4.09 eV.", "Up to 10 eV, the mean ε₂, smoothed by 0.1 eV, has 6 peaks, of which the lowest in energy and the most prominent are 3.9 at 4.7 eV, 1.7 at 6.4 eV, 2.3 at 8.0 eV and 1.8 at 9.5 eV.", "Sunlight (AM1.5G) offers 1.7 mA/cm² above the band gap of 3.02 eV, of which a film 500 nm thick on a mirror, with no reflection at its front, absorbs 0.3. With only the radiative loss of a perfect absorber with that gap, a film's efficiency would be 0.7%.", "A weaker band lies below the main absorption, and the onset at 1 per μm may be either's.", "The remaining notes are on the crystal's structure and ground state.", "Its volume ends 8% smaller than in the measured structure from which it began. The calculation leaves out thermal and zero-point expansion.", "The magnetic order is undecided, since the lowest states are too close to rank with confidence."]}, "run_times": {"this_property": ["HSE06 single point with band energies (47 atoms, 24 k-points, bands at 4 k-points, spin-polarised): 59 s on 32 vCPUs (AMD EPYC).", "r²SCAN+U+rVV10 single point with independent-particle optics (47 atoms, 96 k-points, 208 bands, k·p interpolation between the k-points, spin-polarised): 3.1 min on 16 vCPUs (AMD EPYC).", "r²SCAN+U+rVV10 single point with independent-particle optics (47 atoms, 96 k-points, 1 k-point for the optics, 66 empty bands, spin-polarised): 2.5 min on 16 vCPUs (AMD EPYC).", "Together these used 2.0 vCPU-hours."]}}